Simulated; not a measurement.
{"formula": "YPt3O6", "space_group": "Cmmm", "property": "relaxed structure and formation energy", "method": {"name": "r²SCAN", "program": "dft", "known_error": "On oxides and halides in our tests, it missed measured formation enthalpies by 0.07 eV per atom and volumes by 1% on average. Its competing phases and elements may have used any of our builds. Put on one zero, their energies agreed within 0.13 meV per atom in nine of ten, but about one magnetic run in fifty ended in another state."}, "notes": ["A learned potential took the relaxation's first steps, and DFT finished it. No distortion of lower symmetry was looked for, except any that an order of spins or orbitals brings, so the crystal may be unstable against one.", "The values with spin–orbit coupling rest on a further run, with no atom moved and the spins started along c. All the others leave it out.", "The hull is built from a list of measured and predicted phases of these elements, in the same method. Most of those were relaxed by a learned potential and then loosely by DFT, which in a few left the potential's cell as it was.", "In our tests the cohesive energies of 22 transition metals missed by 0.4 eV per atom on average, and a compound carries its elements' errors in proportion.", "The states at the Fermi level are averaged over about 0.1 eV.", "A label such as Pt1 counts that element's sites, in the structure's order.", "The formation energy is relative to hcp Y (ferromagnetic in r²SCAN, unlike the real metal; the moments lower that metal by about 40 meV per Y atom), fcc Pt and O₂ molecules.", "Our list of phases has no other structure of this formula, so none was compared.", "Without a U, r²SCAN can turn an insulating oxide or halide with moments into a metal.", "r²SCAN can give a metal moments that are too large, or that the real one lacks, and can choose the wrong order."], "caution": "Some of these results are doubtful; see the notes after them.", "structure": {"cell": {"a": 7.041, "b": 10.041, "c": 3.477}, "sites": [["Y", "2a", 0, 0, 0], ["Pt", "2b", 0.5, 0, 0], ["Pt", "4f", 0.25, 0.25, 0.5], ["O", "4j", 0, 0.1505, 0.5], ["O", "8p", 0.2107, 0.3683, 0]], "relaxed_in": "r²SCAN", "before_relaxation": {"source": "a calculated one from the Alexandria database", "space_group": "Cmmm", "cell": {"a": 7.121, "b": 10.15, "c": 3.522}, "sites": [["Y", "2a", 0, 0, 0], ["Pt", "2b", 0.5, 0, 0], ["Pt", "4f", 0.25, 0.25, 0.5], ["O", "4j", 0, 0.1498, 0.5], ["O", "8p", 0.2109, 0.369, 0]]}}, "values": {"formation_energy_eV_per_atom": -1.381, "energy_above_hull_meV_per_atom": 107, "cohesive_energy_eV_per_atom": 5.2, "band_gap_eV": 0.0, "states_at_fermi_level_per_eV_per_atom": 0.29, "unenhanced_sommerfeld_coefficient_mJ_per_K2_per_mol_of_atoms": 0.67, "density_g_per_cm3": 10.41, "volume_Å3_per_atom": 12.29, "magnetic_order": "ferromagnetic", "kind_of_order_is_decided_in_this_method": false, "net_moment_μB_per_formula_unit": 0.3, "formation_energy_with_spin_orbit_eV_per_atom": -1.39, "band_gap_with_spin_orbit_eV": 0.0, "dimensions_of_bonding": 3, "is_polar": false, "nearest_neighbours_Å": {"Pt–O": 1.99, "Y–O": 2.3}, "neighbours": {"Y": "8 O (4 at 2.30 and 4 at 2.43 Å) [YO₈ cube]", "Pt1": "4 O at 1.99 Å [PtO₄ square, angles 83 to 97°]", "Pt2": "6 O (2 at 2.02 and 4 at 2.12 Å)", "O1": "2 Pt at 2.02 Å (121° apart) and 2 Y at 2.30 Å", "O2": "3 Pt (1 at 1.99 and 2 at 2.12 Å) and 1 Y at 2.43 Å"}, "shortest_distances_of_other_pairs_Å": {"Y–Y": 3.48, "Pt–Pt": 3.48, "Y–Pt": 3.52}, "lowest_mixture_of_other_formulas": [{"formula": "Y2Pt2O7", "space_group": "Fd-3m", "share_of_atoms": 0.55, "formation_energy_eV_per_atom": -2.247, "structure_is_from": "the Materials Project"}, {"formula": "Pt3O4", "space_group": "Pm-3n", "share_of_atoms": 0.438, "formation_energy_eV_per_atom": -0.575, "structure_is_from": "the Materials Project"}, {"formula": "Pt", "share_of_atoms": 0.013}], "energy_above_that_mixture_meV_per_atom": 107}, "notes_on_the_results": {"notes": ["Its moments are too faint for the states to be ranked, so the kind of order isn't decided.", "Through its 8 O, Y shares edges with 2 Y and 10 Pt. Through its 4 O, Pt1 shares edges with 2 Y, and corners with 8 Pt (Pt–O–Pt 118°). Through its 6 O, Pt2 shares edges with 4 Y and 2 Pt, and corners with 6 Pt (Pt–O–Pt 118 to 121°).", "Its electrons could fill whole bands, but these overlap the next by at least 1.58 eV.", "Its states at the Fermi level have no value with spin–orbit coupling, since the ground state and the further runs with it and without it don't all have the same net moment, which may or may not be the coupling's doing."]}, "run_times": {"relaxation_and_ground_state": ["The learned potential PET-MAD, first guess at the structure, which DFT may not use (10 atoms): 10 s on 4 vCPUs (AMD EPYC).", "r²SCAN single point, 7 runs: from 9 s (10 atoms, 80 k-points, spin-polarised) to 28 s (20 atoms, 72 k-points, spin-polarised, light settings) on 4 vCPUs, summing to 1.7 min.", "r²SCAN single point, 3 runs (spin-polarised): from 11 s to 16 s (both of those: 20 atoms, 72 k-points, light settings) on 16 vCPUs (AMD EPYC), summing to 40 s.", "r²SCAN relaxation (10 atoms, 324 k-points, spin-polarised, 6 steps): 13 s on 16 vCPUs (AMD EPYC).", "r²SCAN single point with band energies (10 atoms, 686 k-points, bands at 328 k-points, spin-polarised): 19 s on 16 vCPUs (AMD EPYC).", "r²SCAN single point with density of states (10 atoms, 150 k-points, 1,200-point k-mesh for the density of states, spin-polarised): 14 s on 16 vCPUs (AMD EPYC).", "r²SCAN+SOC single point with density of states, 2 runs (10 atoms, 150 k-points, 1,200-point k-mesh for the density of states): 31 to 40 s each on 16 vCPUs (AMD EPYC).", "r²SCAN+SOC single point with density of states (10 atoms, 150 k-points, 1,200-point k-mesh for the density of states): 3.3 min on 16 vCPUs (AMD EPYC).", "Together these used 1.7 vCPU-hours."]}}